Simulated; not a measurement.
{"formula": "WO3", "space_group": "P2_1/c", "property": "point defect", "of": {"defect": "interstitial H"}, "method": {"name": "HSE06 supercell at one k-point, with the atoms relaxed from where r²SCAN left them after a search in PBEsol, and corrected for its size, with r²SCAN's changes of energy in a larger supercell of 160 atoms", "program": "VASP 6.6.1, with our DFT code for the band gap and the permittivities, and pydefect 0.10.1 for the correction", "known_error": "Hydrogen's levels were 0.09 eV from measured ones on average in eight semiconductors, though in wide gaps it came out deep where a shallow state is also seen; those tests had no larger supercell and no relaxation in the hybrid."}, "notes": ["Charges from +1 to −1 were calculated, in a supercell of 64 atoms whose images lie 10.4 Å apart. There, at one mean-value k-point, away from Γ, VASP relaxed 20 defect structures with PBEsol, and then, with r²SCAN, the best at each charge that the defect held. A relaxation stops, often at its first step in the second functional, once it is predicted to gain under 4 meV more in the first or 8 meV in the second, and that gain is counted. One that runs out of steps may have up to 50 meV left. The size correction (after Kumagai and Oba) uses a static permittivity of 10 to 60 by axis.", "Only its likeliest places were calculated, so a lower one may have been missed. Only the nearest neighbours are listed, so longer bonds may be left out.", "In such a compound of W, HSE06's gap may be too wide as well as too narrow, and the levels' depths err with it.", "The remaining notes are on the crystal's structure and ground state.", "The gap in r²SCAN is typically 20 to 30% too narrow, by our tests."], "caution": "Some of these results are doubtful; see the notes after them.", "structure": {"cell": {"a": 5.285, "b": 5.193, "c": 7.742, "beta": 91.37}, "sites": [["W", "4e", 0.2458, 0.2351, 0.2139], ["O", "4e", 0.0395, 0.5372, 0.2827], ["O", "4e", 0.2482, 0.1849, 0.4941], ["O", "4e", 0.4687, 0.5315, 0.7173]], "relaxed_in": "r²SCAN", "starting_structure": "a calculated one from the Materials Project"}, "values": {"host_band_gap_eV": 3.08, "stable_charges": [1, 0], "transition_levels": [{"charges": "+1/0", "above_valence_band_eV": null, "below_conduction_band_eV": null}]}, "ground_state": {"method": "r²SCAN", "program": "our DFT code", "energy_above_hull_meV_per_atom": 0, "magnetic_order": "none"}, "notes_on_the_results": {"notes": ["VASP then relaxed the perfect cell and three of the defect's structures in HSE06, on the same lattice. The perfect cell's atoms moved by up to 0.05 Å, which gained 0.16 eV, and the defect's structures were given the same moves beforehand. The valence-band top is the perfect cell's highest level, moved by r²SCAN's step from its k-point to the true top. The gap of 3.08 eV is HSE06's by our DFT code on r²SCAN's structure, less the 0.01 eV by which relaxing narrowed it at the cell's k-point. These values leave out spin–orbit coupling, which narrows the ground state's gap by 0.02 eV.", "A carrier that is widely spread in r²SCAN isn't shown to be localised in the hybrid. In so small a cell its exchange with itself and the size correction then make its level too deep, so that isn't settled.", "With r²SCAN, VASP also relaxed the states that are stable or nearly so in a larger supercell, of 160 atoms whose images lie 13.9 Å apart, and corrected them likewise. That changed their energies by −0.02 eV at +1. HSE06 wasn't run in that cell, and its energies at those charges are given the same changes.", "As the Fermi level rises through the gap, the defect's charge goes from +1 to 0. (+1/0) isn't settled, and came out 2.81 eV above the valence-band top and 0.26 eV below the conduction-band bottom. No negative state was found to be stable in the gap.", "Counting from the valence-band top, the study from r²SCAN's energies, in HSE06's gap of 3.09 eV on r²SCAN's structure, has (+1/0) shallow, about 0.016 eV from the conduction-band bottom by a hydrogen-like model.", "At a charge of +1, it has 1 O at 0.98 Å. At a charge of 0, with one unpaired electron and 80% of the atoms' spin on seven W, it has 1 O at 0.99 Å.", "The defect's own relaxation in HSE06 gained 0.06 eV at +1, 0.24 eV at 0 and 0.04 eV at −1.", "From H₂ gas at 1000 K and 1 bar, whatever else that would form, H⁺ costs −2.60 eV with the Fermi level at the valence-band top.", "The following capture's numbers are only for information, and aren't settled, since its level isn't. At a charge of 0 the defect can capture a hole from the valence-band top, which frees 2.81 eV. The atoms then move, by 2.9 amu^½ Å in mass-weighted distance, and give 0.45 eV to phonons, so the emission peaks at 2.37 eV. Of that relaxation, 0.16 eV is the correction for the cell's size, mostly for the ions' polarisation beyond it. The motion and its forces are only those within the cell. By the forces that set off that motion, the phonons' mean energy is 43 meV, and so the Huang–Rhys factor is 10. That makes the band 0.33 eV wide at half its height in the cold, and 0.40 eV at 300 K. The two states' parabolas cross 3.1 eV up, which is the classical barrier to capture without light. Any error in HSE06's gap passes into these energies."]}, "run_times": {"this_property": ["Our DFT code, r²SCAN single point (16 atoms, 48 k-points): 5 s on 4 vCPUs (AMD EPYC).", "Our DFT code, HSE06 single point with band energies (16 atoms, 48 k-points, bands at 4 k-points): 72 s on 16 vCPUs (Intel Xeon).", "Our DFT code, r²SCAN single point with band energies (16 atoms, 96 k-points, bands at 4 k-points): 7 s on 4 vCPUs (AMD EPYC).", "Our DFT code, r²SCAN DFPT Γ-point phonons, permittivity and Born charges with their ground state (16 atoms, 72 k-points, further k-points of its own for the field's response): 84 s on 16 vCPUs (Intel Xeon).", "pydefect, finite-size charge corrections, 28 runs: 2 to 3 s each on 4 vCPUs (AMD EPYC), summing to 57 s.", "Its runs, timed or not, include those on the perfect crystal, and the semilocal search for the defect's structures."]}}